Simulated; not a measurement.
{"formula": "Ru", "space_group": "P6_3/mmc", "property": "the elastic constants, and the bulk, shear and Young's moduli, in a hybrid", "method": {"name": "small strains in a hybrid, starting from the crystal as relaxed in r²SCANh", "program": "dft", "run_in": "r²SCANh", "as_run": ["The DFT code strained the relaxed crystal in r²SCANh. Its stresses are corrected for a coarse k-mesh by runs of r²SCAN. r²SCAN has next to no gap there, so that correction is rough. With unscreened exchange a metal's shear constants may be further off."], "in_general": "The crystal is strained slightly along each independent direction, in the hybrid that relaxed it and its own magnetic order. Each cell's atoms are relaxed on a coarse k-mesh, and r²SCAN's change of stress on a fine one corrects for that, except in a magnetic or correlated insulator, or where a strain nearly closes r²SCAN's gap. The moduli are Hill's means at 0 K. The DFT code relaxes the crystal and each strained cell's atoms, and gives the stresses. Our own scripts combine them and fit the constants.", "caveats": ["Those differ slightly, which adds to the error of any difference between the runs, and can by itself fail a check."]}, "caution": "Some of these results are doubtful; see the notes after them.", "structure": {"cell": {"a": 2.691, "c": 4.245}, "sites": [["Ru", "2c", "1/3", "2/3", 0.25]], "relaxed_in": "r²SCANh", "starting_structure": "a measured one from the Crystallography Open Database"}, "values": {"bulk_modulus_in_GPa": 360, "shear_modulus_in_GPa": 226, "Young's_modulus_in_GPa": 561}, "notes_on_the_results": {"notes": ["The DFT code strained the relaxed crystal in r²SCANh. Its stresses are corrected for a coarse k-mesh by runs of r²SCAN. r²SCAN has next to no gap there, so that correction is rough. With unscreened exchange a metal's shear constants may be further off.", "Elastic constants in GPa (atoms relaxed under strains of about 2%, x along a and y in the plane of a and b): C₁₁ = 654, C₁₂ = 206, C₁₃ = 197, C₃₃ = 733, C₄₄ = 215.", "A polycrystal, by Hill's mean: bulk modulus 360 GPa, shear modulus 226 GPa, Young's modulus 561 GPa, Poisson's ratio 0.24.", "With 2,560 k-points on the coarse mesh in place of 2,025, the bulk and shear moduli are 360 and 224 GPa, and single strains' stiffnesses move by up to 3%.", "Held at the hybrid's lattice and not its own, and with its atoms relaxed, r²SCAN gives a bulk modulus of 364 GPa and a shear modulus of 219 GPa."], "on_the_method": {"caveats": ["With 2,560 k-points on the coarse mesh in place of 2,025, the bulk and shear moduli are 360 and 224 GPa, and single strains' stiffnesses move by up to 3%."]}}, "run_times": {"this_calculation": ["r²SCAN relaxation in a fixed cell for the elastic constants, 5 runs (2 atoms, 17,100 k-points): from 5 s (1 step) to 71 s (3 steps) on 16 vCPUs, summing to 2.2 min.", "r²SCANh relaxation in a fixed cell for the elastic constants, 4 runs (2 atoms, 2,025 k-points): from 56 s (1 step) to 6.1 min (3 steps) on 16 vCPUs (Intel Xeon), summing to 14 min.", "r²SCAN single point for the elastic constants, 8 runs (2 atoms): from 6 s (2,025 k-points) to 22 s (2,560 k-points) on 4 vCPUs (Intel Xeon), summing to 1.7 min.", "r²SCAN single point for the elastic constants, 2 runs (2 atoms, 17,100 k-points): 12 to 17 s each on 4 vCPUs (Intel Xeon).", "r²SCAN single point for the elastic constants, 2 runs (2 atoms, 17,100 k-points): 13 to 16 s each on 16 vCPUs (Intel Xeon).", "r²SCANh single point for the elastic constants, 4 runs (2 atoms, 2,560 k-points): 38 s to 2.4 min each on 16 vCPUs, summing to 5.7 min.", "Together these used 6.1 vCPU-hours."]}}